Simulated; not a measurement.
{"formula": "BiInO4", "space_group": "Cmmm", "property": "pair of antisites", "of": {"defect": "Bi and In on each other's sites", "charge": 0}, "method": {"name": "r²SCAN supercell, relaxed in a fixed cell", "program": "dft", "known_error": "It wasn't checked against measurement; in our tests larger cells changed it by up to 0.52 eV, and may change it by more where the two atoms aren't neighbours or leave their sites."}, "notes": ["Two nearby atoms of unlike elements, from among Bi and In, were exchanged in a supercell of 48 atoms that repeats every 9.5 Å, and all atoms were relaxed in the fixed cell.", "The values leave out spin–orbit coupling."], "caution": "The crystal's structure or ground state is in some doubt; see the notes after the results.", "values": {"energy_to_exchange_two_nearby_atoms_eV": 0.68}, "structure": {"cell": {"a": 6.795, "b": 7.052, "c": 3.347}, "sites": [["Bi", "2a", 0, 0, 0], ["In", "2c", 0.5, 0, 0.5], ["O", "4g", 0.303, 0, 0], ["O", "4j", 0, 0.1907, 0.5]], "relaxed_in": "r²SCAN", "starting_structure": "a calculated one from the Open Quantum Materials Database"}, "ground_state": {"method": "r²SCAN", "program": "dft", "energy_above_hull_meV_per_atom": 27, "magnetic_order": "none"}, "notes_on_the_results": {"notes": ["The cheapest pair is Bi–In (3.79 Å), whose exchange takes 0.68 eV.", "The mean distance to the atoms that were nearest to each site goes from 2.12 to 2.17 Å with In on Bi's site (6 O) and from 2.16 to 2.11 Å with Bi on In's site (6 O).", "A learned potential (PET-OMat) gave DFT its first guesses, and found no other low minimum by pushing the atoms around this pair, leaving aside any in which it goes back. Also relaxed: Bi–In (3.90 Å), 0.28 eV higher. That comparison is only on the relaxation's coarser k-points.", "The remaining notes are on the crystal's structure and ground state.", "The ground state's bands, in r²SCAN, touch or overlap only slightly, and that functional can close a real gap."]}, "run_times": {"this_property": ["The learned potential PET-OMat, relaxations of a supercell with an antisite pair (48 atoms, 2 defect positions): 36 s on 16 vCPUs (AMD EPYC).", "r²SCAN relaxation in a fixed cell, 3 runs (48 atoms, 3×3×3 k-mesh, 5 steps): 21 to 25 s each on 16 vCPUs (AMD EPYC), summing to 69 s.", "r²SCAN single point, 2 runs (6 atoms): 5 s (216 k-points) and 17 s (1,728 k-points) on 4 vCPUs (Intel Xeon).", "r²SCAN single point (48 atoms, 6×6×6 k-mesh): 2.0 min on 16 vCPUs (AMD EPYC).", "Together these used 62 vCPU-minutes.", "Its runs, timed or not, include those on the perfect crystal."]}}